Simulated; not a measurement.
{"material": "amorphous SiO₂/largely crystalline HfO₂ with an oxide layer of 50% P and 50% U", "family": "dipole layers between amorphous silica and largely crystalline hafnia", "design": {"dopant": "U", "codopant": "P", "share": 50}, "added_cations_1e14_per_cm2": {"P": 3.63, "U": 3.63}, "method": "Learned potentials made this structure. NEP89 quenched the two films, and PET-MAD relaxed them, and then, with every mass set to 25 u, melted the middle of the stack at 5000 K, held it at 3200 K for 4.5 ps, cooled it to 1400 K in 9 ps and then to 100 K, and relaxed it. r²SCAN at 500 eV (PAW, Γ point, dipole correction) then relaxed it for up to 12 steps, towards 0.12 eV/Å. Atoms tagged 0 stayed where the potentials put them, and those tagged 2 moved as one body. The undoped stacks' and crystalline oxides' values were calculated beforehand in the DFT code, with the same PAW files. A threshold shift is the vacuum step of a blank, which is the same stack with a layer of HfO₂, less this stack's. In trials with P alone, no chain of bonds joined the silica to the hafnia in 3 of 16 cells. The shift of such a cell is that of two separate faces with the oxide between them, and not of a bonded gate stack.", "check_against_measurements": "This method missed its check: for six elements, differences between mean shifts were 0.32 V off, where 0.25 was allowed and predicting no change gives 0.44. That supports a large change's direction, and not its size. The other quantities are unchecked. No measured shift was compared for P. No measured shift was compared for U.", "limits": "There is no silicon channel, gate metal or fixed charge, and the layer was put at the interface by hand. The potentials have no explicit long-range electrostatics. PET-MAD's energies favour large dipoles more than r²SCAN's do, so it probably exaggerates differences between layers. The slab's free faces can set its gap. The melt's height is fixed by an assumed volume for each oxide, which the added thickness mostly repeats.", "note": "This is one small glass. Its step scatters from glass to glass by 0.6 to 1.2 V, depending on the layer, so only the mean of many is a prediction. A state's shares are as the DFT code divides it among the atoms, and another division would give other shares.", "zero_of_the_shifts": "The blank only adds HfO₂ to HfO₂, which should shift nothing, yet its vacuum step lies 0.26 ± 0.05 V from that of the stack with no layer, for an unknown cause. So the zero of these shifts is unsure by about that much, and those from the blank were mostly more negative than the measured ones.", "threshold_shift_of_all_cells_V": {"mean": -0.467, "standard_error": 0.073, "cells": 119, "mean_from_the_stack_with_no_layer": -0.19}, "r2SCAN": {"vacuum_step_hafnia_less_silica_eV": -0.62, "slab_gap_eV": 1.305, "highest_filled_state_shares": {"Si": 0.0, "O": 0.93, "Hf": 0.06, "P": 0.0, "U": 0.0}, "lowest_empty_state_shares": {"Si": 0.0, "O": 0.1, "Hf": 0.0, "P": 0.0, "U": 0.89}, "threshold_shift_V": -0.985, "largest_force_left_eV_per_angstrom": 0.416, "dopants": {"P": {"effective_coordination_number": 3.94, "oxygen_bond_angstrom": 1.536, "share_of_its_oxygens_on_Si": 0.44, "share_of_its_oxygens_on_Hf": 0.19}, "U": {"effective_coordination_number": 3.86, "oxygen_bond_angstrom": 1.989, "share_of_its_oxygens_on_Si": 0.18, "share_of_its_oxygens_on_Hf": 0.47}}, "Si_O_Si_bridges": 43, "oxygens_on_one_Si": 10, "O_O_bonds": 0}, "structure_from_the_learned_potentials": {"cell_angstrom": [10.5, 10.5, 31.0], "elements": "Si Si O O Si O O Si O Si Si Si O O O O Si Si O O O O Si O O O O O Si O Si O O O O O Si O Si O Si O O O O O O O O O Si O Si Si Si Si O Si O O O O O Si Si O O O O O O Si O Hf O Hf O O O O O O O O O Hf O Hf Hf O O O O O O Hf Hf O Hf Hf O O O O O O Hf Hf O Hf Hf Hf O O Hf O Hf O O Hf O Hf O O Hf Hf O Hf O O O O O O Hf O O O O Hf O Hf O O O O O P P O O P O O O O O O O O U U O O O O O O P U O O O U", "tags": "011000010001101000101101010110100101011010111000000101110001111011010101222121111121211212211212111121122221112122212222222212112221112211221111111111111111111111111111111111", "positions_angstrom": [[4.136, 7.156, 6.637], [6.265, 9.802, 14.055], [8.622, 5.043, 11.033], [8.192, 3.64, 8.955], [0.783, 10.255, 6.289], [3.46, 0.611, 9.321], [5.888, 6.121, 8.856], [5.966, 4.564, 12.651], [10.328, 5.417, 8.234], [1.398, 2.364, 6.782], [1.23, 7.497, 6.208], [5.77, 7.388, 12.084], [1.153, 2.042, 12.829], [1.045, 3.868, 6.358], [3.413, 2.827, 10.752], [9.166, 0.664, 9.154], [3.33, 0.616, 7.714], [4.938, 7.411, 9.252], [5.403, 6.054, 12.983], [4.761, 0.127, 7.174], [6.66, 9.057, 17.394], [9.641, 6.92, 12.488], [5.347, 4.935, 7.833], [6.656, 0.673, 13.258], [4.253, 4.158, 8.743], [5.695, 8.704, 12.991], [7.31, 9.97, 7.39], [1.227, 6.353, 10.204], [8.739, 6.653, 11.164], [4.71, 5.647, 6.518], [8.522, 3.525, 10.521], [0.608, 2.029, 8.163], [0.932, 1.259, 5.653], [0.982, 0.85, 10.546], [3.703, 7.352, 8.196], [5.648, 4.433, 11.023], [5.804, 9.42, 7.458], [5.386, 1.169, 11.074], [0.621, 3.471, 13.447], [8.168, 1.87, 7.008], [10.427, 1.603, 9.572], [9.794, 10.191, 6.885], [1.032, 3.818, 14.957], [7.568, 2.559, 11.441], [3.251, 5.308, 11.162], [0.265, 6.257, 5.765], [1.03, 7.616, 7.837], [5.348, 8.243, 6.39], [2.071, 10.156, 7.307], [5.714, 8.797, 8.962], [7.937, 3.423, 7.382], [9.988, 2.836, 10.512], [8.584, 0.428, 7.632], [3.823, 1.272, 10.729], [4.147, 4.211, 10.385], [1.803, 5.849, 11.618], [6.418, 3.913, 7.205], [10.377, 4.962, 6.672], [2.784, 7.264, 5.78], [4.706, 7.472, 10.849], [1.703, 7.14, 12.637], [9.001, 4.919, 15.385], [8.635, 7.505, 16.07], [0.256, 6.779, 9.002], [6.314, 1.846, 12.225], [7.264, 7.252, 11.439], [2.973, 2.084, 7.084], [9.419, 7.314, 9.813], [0.846, 8.879, 5.438], [1.03, 4.627, 12.374], [8.918, 4.305, 6.427], [0.324, 7.369, 13.494], [3.591, 0.341, 25.498], [10.211, 7.338, 24.035], [6.077, 2.089, 23.735], [8.766, 5.563, 21.421], [6.075, 5.588, 23.742], [4.688, 7.432, 21.874], [7.66, 8.302, 19.532], [4.722, 3.71, 21.958], [7.373, 5.537, 19.906], [3.118, 8.346, 17.347], [0.826, 9.087, 23.742], [10.249, 4.224, 17.787], [0.824, 5.589, 23.748], [8.903, 8.469, 17.992], [10.042, 2.001, 19.945], [2.298, 2.089, 25.127], [5.986, 7.242, 20.196], [8.84, 3.837, 25.503], [8.8, 2.094, 23.539], [4.621, 0.391, 21.85], [9.973, 0.284, 21.92], [3.553, 2.096, 23.543], [7.475, 3.815, 21.828], [10.211, 3.839, 24.032], [8.558, 2.013, 21.406], [2.582, 5.99, 16.809], [0.753, 3.652, 19.907], [3.401, 2.006, 21.462], [6.076, 9.088, 23.739], [2.226, 3.859, 18.38], [7.405, 2.503, 19.654], [3.552, 9.087, 23.546], [3.589, 3.838, 25.501], [8.798, 5.588, 23.546], [2.297, 5.587, 25.131], [3.484, 9.174, 21.372], [5.713, 1.355, 17.495], [8.462, 9.064, 21.382], [2.297, 9.087, 25.13], [0.808, 0.329, 20.392], [8.84, 0.341, 25.493], [8.838, 7.338, 25.505], [7.546, 9.087, 25.127], [9.981, 3.78, 21.847], [10.214, 0.339, 24.026], [6.398, 3.837, 25.552], [3.548, 5.588, 23.545], [7.548, 2.089, 25.123], [3.588, 7.338, 25.5], [4.964, 0.339, 24.028], [6.401, 0.34, 25.552], [1.148, 3.837, 25.558], [3.309, 5.668, 21.477], [7.546, 5.587, 25.13], [7.341, 7.345, 21.765], [0.783, 7.482, 20.057], [1.151, 0.34, 25.553], [1.148, 7.34, 25.562], [6.398, 7.339, 25.555], [10.45, 5.54, 20.13], [10.427, 7.173, 18.042], [2.219, 3.978, 21.272], [4.96, 3.838, 24.027], [8.8, 9.085, 23.544], [4.826, 5.526, 20.197], [7.524, 0.292, 21.365], [0.826, 2.09, 23.739], [4.961, 7.336, 24.029], [1.976, 9.214, 19.945], [6.112, 3.955, 20.395], [9.937, 7.437, 21.747], [4.834, 8.962, 19.746], [0.666, 6.475, 14.842], [6.047, 3.897, 17.864], [3.431, 0.351, 17.718], [3.325, 6.904, 17.84], [1.391, 0.686, 12.069], [7.437, 4.704, 13.412], [2.079, 1.818, 19.826], [8.36, 3.941, 14.427], [5.531, 3.044, 13.069], [2.151, 0.35, 21.875], [3.528, 2.811, 16.122], [5.272, 9.963, 15.284], [4.831, 6.743, 17.989], [10.153, 8.63, 14.311], [9.95, 9.251, 19.691], [2.141, 7.283, 21.611], [3.802, 2.663, 17.879], [4.925, 9.726, 17.492], [2.568, 6.626, 19.193], [0.775, 10.017, 12.666], [9.375, 9.761, 16.416], [7.781, 9.266, 14.465], [2.956, 0.574, 11.93], [9.46, 3.31, 13.496], [8.976, 8.786, 15.302], [7.432, 2.656, 17.531], [4.551, 2.544, 19.718], [7.566, 2.913, 15.197], [8.759, 1.498, 17.407], [0.479, 5.36, 16.47]]}, "structure_after_r2SCAN": {"cell_angstrom": [10.5, 10.5, 31.0], "elements": "Si Si O O Si O O Si O Si Si Si O O O O Si Si O O O O Si O O O O O Si O Si O O O O O Si O Si O Si O O O O O O O O O Si O Si Si Si Si O Si O O O O O Si Si O O O O O O Si O Hf O Hf O O O O O O O O O Hf O Hf Hf O O O O O O Hf Hf O Hf Hf O O O O O O Hf Hf O Hf Hf Hf O O Hf O Hf O O Hf O Hf O O Hf Hf O Hf O O O O O O Hf O O O O Hf O Hf O O O O O P P O O P O O O O O O O O U U O O O O O O P U O O O U", "tags": "011000010001101000101101010110100101011010111000000101110001111011010101222121111121211212211212111121122221112122212222222212112221112211221111111111111111111111111111111111", "positions_angstrom": [[4.136, 7.156, 6.637], [6.496, 9.743, 13.863], [8.696, 5.03, 10.99], [8.192, 3.64, 8.955], [0.783, 10.255, 6.289], [3.46, 0.611, 9.321], [5.888, 6.121, 8.856], [6.028, 4.514, 12.601], [10.328, 5.417, 8.234], [1.398, 2.364, 6.782], [1.23, 7.497, 6.208], [5.806, 7.317, 12.038], [1.185, 1.925, 12.779], [1.045, 3.868, 6.358], [3.434, 2.818, 10.767], [9.166, 0.664, 9.154], [3.33, 0.616, 7.714], [4.938, 7.411, 9.252], [5.442, 5.989, 12.938], [4.761, 0.127, 7.174], [7.034, 9.023, 17.178], [9.679, 6.87, 12.44], [5.347, 4.935, 7.833], [6.765, 0.6, 13.045], [4.253, 4.158, 8.743], [5.794, 8.631, 12.935], [7.31, 9.97, 7.39], [1.234, 6.332, 10.195], [8.772, 6.632, 11.128], [4.71, 5.647, 6.518], [8.583, 3.52, 10.498], [0.608, 2.029, 8.163], [0.932, 1.259, 5.653], [1.043, 0.823, 10.474], [3.703, 7.352, 8.196], [5.706, 4.392, 10.973], [5.804, 9.42, 7.458], [5.433, 1.196, 10.966], [0.752, 3.384, 13.371], [8.168, 1.87, 7.008], [10.448, 1.578, 9.563], [9.794, 10.191, 6.885], [1.249, 3.618, 14.878], [7.633, 2.558, 11.407], [3.328, 5.321, 11.092], [0.265, 6.257, 5.765], [1.03, 7.616, 7.837], [5.348, 8.243, 6.39], [2.071, 10.156, 7.307], [5.714, 8.797, 8.962], [7.937, 3.423, 7.382], [10.038, 2.822, 10.49], [8.584, 0.428, 7.632], [3.852, 1.267, 10.716], [4.191, 4.181, 10.374], [1.869, 5.782, 11.566], [6.418, 3.913, 7.205], [10.377, 4.962, 6.672], [2.784, 7.264, 5.78], [4.71, 7.467, 10.843], [1.779, 6.986, 12.669], [8.873, 4.515, 15.53], [8.716, 7.504, 15.822], [0.256, 6.779, 9.002], [6.366, 1.833, 12.135], [7.282, 7.181, 11.37], [2.973, 2.084, 7.084], [9.428, 7.331, 9.787], [0.846, 8.879, 5.438], [1.17, 4.5, 12.274], [8.918, 4.305, 6.427], [0.379, 7.129, 13.484], [4.101, 0.335, 25.11], [10.721, 7.333, 23.646], [6.587, 2.084, 23.346], [9.251, 5.583, 21.053], [6.584, 5.582, 23.353], [5.192, 7.418, 21.53], [8.091, 8.376, 19.286], [5.218, 3.76, 21.541], [7.844, 5.594, 19.527], [3.226, 8.524, 16.811], [1.335, 9.081, 23.354], [10.327, 4.143, 17.652], [1.333, 5.584, 23.359], [9.242, 8.407, 17.692], [10.482, 1.945, 19.566], [2.808, 2.084, 24.738], [6.524, 7.244, 19.962], [9.349, 3.832, 25.114], [9.31, 2.088, 23.15], [5.094, 0.382, 21.44], [10.481, 0.243, 21.516], [4.063, 2.09, 23.154], [7.958, 3.844, 21.4], [10.72, 3.833, 23.643], [9.012, 2.013, 21.019], [2.897, 6.114, 16.104], [1.133, 3.62, 19.581], [3.879, 2.001, 21.08], [6.585, 9.082, 23.351], [2.33, 3.993, 17.782], [7.884, 2.54, 19.238], [4.061, 9.081, 23.157], [4.099, 3.833, 25.112], [9.307, 5.582, 23.158], [2.807, 5.582, 24.743], [3.934, 9.16, 21.004], [6.117, 1.318, 17.177], [9.004, 9.105, 21.042], [2.806, 9.082, 24.741], [1.286, 0.326, 19.954], [9.349, 0.336, 25.104], [9.348, 7.333, 25.116], [8.056, 9.081, 24.739], [10.473, 3.742, 21.444], [10.724, 0.333, 23.637], [6.908, 3.832, 25.164], [4.058, 5.582, 23.156], [8.057, 2.084, 24.734], [4.098, 7.332, 25.111], [5.473, 0.334, 23.64], [6.91, 0.335, 25.164], [1.658, 3.831, 25.17], [3.846, 5.611, 21.108], [8.056, 5.582, 24.741], [7.875, 7.309, 21.475], [1.24, 7.477, 19.609], [1.66, 0.334, 25.164], [1.658, 7.335, 25.174], [6.908, 7.334, 25.166], [10.944, 5.541, 19.804], [10.737, 7.081, 17.704], [2.716, 3.97, 20.837], [5.47, 3.833, 23.639], [9.31, 9.079, 23.156], [5.274, 5.591, 19.694], [8.005, 0.304, 21.011], [1.336, 2.085, 23.351], [5.47, 7.331, 23.64], [2.449, 9.199, 19.571], [6.587, 3.988, 19.962], [10.456, 7.459, 21.356], [5.263, 8.89, 19.383], [0.455, 6.105, 14.745], [6.364, 3.871, 17.5], [3.815, 0.382, 17.54], [3.546, 7.068, 17.175], [1.438, 0.601, 11.992], [7.499, 4.654, 13.36], [2.538, 1.887, 19.38], [8.413, 3.782, 14.294], [5.566, 3.0, 13.0], [2.627, 0.379, 21.435], [3.901, 2.646, 15.823], [5.56, 9.915, 15.139], [5.068, 7.032, 17.248], [10.432, 8.498, 14.235], [10.419, 9.251, 19.276], [2.685, 7.21, 21.086], [4.281, 2.499, 17.542], [5.264, 9.58, 17.228], [2.851, 6.622, 18.492], [0.803, 9.906, 12.502], [9.578, 9.751, 16.158], [8.066, 9.267, 14.13], [3.01, 0.516, 11.895], [9.598, 3.39, 13.366], [9.169, 8.752, 15.073], [7.868, 2.729, 17.108], [5.026, 2.524, 19.361], [7.647, 2.568, 14.777], [9.237, 1.632, 16.946], [1.001, 5.099, 16.472]]}, "run_times": ["melt and quench of 2 cells with the learned potential PET-MAD, 64 runs (174 atoms): 2,369 to 5,615 s each on 4 vCPUs (AMD EPYC, Intel Xeon).", "r²SCAN relaxation, 128 runs (174 atoms): 483 to 8,116 s each on 16 vCPUs (AMD EPYC, Intel Xeon).", "HSE06 single point, 4 runs (174 atoms): 619 to 844 s each on 16 vCPUs (AMD EPYC)."]}